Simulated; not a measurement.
{"formula": "UIrSn", "space_group": "P-62m", "property": "magnetic ground state among collinear orders", "method": {"name": "r²SCAN", "program": "dft", "known_error": "On compounds of Ce, Yb and the actinides in our tests, it told rightly whether a magnet has a net moment or is an antiferromagnet in 29 of 41, and gave moments to 30 of 43 that have no magnetic order."}, "notes": ["The moments are spins alone, and a site's is that within a sphere whose radius is about 0.4 of its atom's shortest bond.", "A label such as Ir1 counts that element's sites, in the structure's order.", "The values with spin–orbit coupling rest on a further run, with no atom moved and the spins started along c. All the others leave it out.", "A partly filled 5f shell has several states in r²SCAN, and a calculation can end in one that is up to 0.1 eV per atom above the lowest, with another gap and another ranking of the magnetic orders. In our tests, r²SCAN's volumes for metals with moments on uranium ran from 4% too small to 7% too large.", "The moments on uranium are the spins alone, without the orbital moment, which opposes the spin and is usually as large or larger. The real moments on uranium, and their order, may be quite different, and in many such metals they vanish.", "DFT can miss strong correlation in the 5f bands of uranium, so the real states at the Fermi level may be quite different.", "r²SCAN can give a metal moments that are too large, or that the real one lacks, and can choose the wrong order."], "caution": "Some of these results are doubtful; see the notes after them.", "structure": {"cell": {"a": 7.409, "c": 4.064}, "sites": [["U", "3f", 0.412, 0, 0], ["Ir", "1a", 0, 0, 0], ["Ir", "2d", "1/3", "2/3", 0.5], ["Sn", "3g", 0.7474, 0, 0.5]], "relaxed_in": "r²SCAN", "starting_structure": "a calculated one from the Materials Project"}, "values": {"magnetic_order": "antiferromagnetic", "kind_of_order_is_decided_in_this_method": false, "net_moment_μB_per_formula_unit": 0.0, "site_moments_μB": {"U": [2.26, -2.26, 2.09, -2.09], "Ir1": [0.11, -0.11]}, "with_spin_orbit": {"sizes_of_spin_moments_μB": {"U": {"from": 1.9, "to": 2.06}}}, "without_it_on_the_same_k_points": {"sizes_of_spin_moments_μB": {"U": {"from": 2.1, "to": 2.26}}}, "list_of_orders": [{"order": "the ground state's order (spins opposed in 2/3 of the U–U pairs at 3.86 Å, all at 4.07 Å and none at 5.30 Å)", "energy_meV_per_magnetic_atom": -0.6}, {"order": "parallel spins", "energy_meV_per_magnetic_atom": 0}, {"order": "spins opposed in 1/3 of the U–U pairs at 3.86 Å, none at 4.07 Å and 2/3 at 5.30 Å", "energy_meV_per_magnetic_atom": 6.8}, {"order": "spins opposed in 2/3 of the U–U pairs at 3.86 Å, all at 4.07 Å and 2/3 at 5.30 Å", "energy_meV_per_magnetic_atom": 12.7}]}, "measured": ["The measured magnetic order is ferromagnetic (quoted by a paper on the web site osti.gov).", "A real order can be non-collinear, or repeat over a longer distance than any of the few arrangements that are calculated."], "ground_state": {"method": "r²SCAN", "program": "dft", "energy_above_hull_meV_per_atom": 0}, "notes_on_the_results": {"notes": ["By their coarse meshes of k-points, the list's energies can be several meV off.", "Learned potentials relaxed some other structures of this formula and put them higher, and DFT didn't calculate them, so one may still be lower.", "The magnetic order is undecided, since the lowest states are too close to rank with confidence. One of them has a net moment of 2.3 μB per formula unit, and the values are for another. Spins are opposed in 2/3 of the U–U pairs at 3.87 Å and in all at 4.06 Å.", "This is the lowest state found from ten collinear starts. The list's distances and energies, per U, are from rougher runs with fewer k-points, on the structure relaxed from parallel spins. With the two compared states relaxed and with the full k-points, this state lies 2.6 meV per U below parallel spins. The list leaves out further states, from +20 up.", "In its magnetic order, a distortion strains the crystal by up to 0.4% and shifts atoms by up to 0.03 Å, which is averaged out in the structure that is given."]}}